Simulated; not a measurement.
{"material": "amorphous Ge₅₀Se₃₀Te₂₀", "nominal_atomic_percent": {"Ge": 50.0, "Se": 30.0, "Te": 20.0}, "how_its_cells_were_made": "A learned potential (a NEP) cooled 6 melts of about 100 atoms (starting temperature 1200 K) at 0.7 K/ps, under 0.3 GPa, and another, PET-MAD, annealed them. VASP, in r²SCAN+rVV10 without spin, then relaxed each glass's atoms and volume at 0 K. The melts were cooled under a load, which was chosen to bring six trial glasses near their measured densities. So fast a quench leaves more disorder than a real glass has, and the composition may really crystallise or unmix.", "cell": "Number 5 of 6. One cell's values scatter about the glass's.", "atoms_in_the_cell": {"Ge": 50, "Se": 30, "Te": 20}, "structure": {"method": "A learned potential's quench, last relaxed in r²SCAN+rVV10 by our DFT code.", "cubic_cell_side_angstrom": 14.291, "positions_angstrom": {"Ge": [[13.79, 5.57, 11.72], [4.79, 3.96, 8.75], [11.94, 5.86, 4.16], [8.76, 5.83, 0.11], [3.51, 4.94, 6.81], [7.22, 3.99, 5.66], [11.29, 3.16, 4.87], [14.26, 9.22, 14.04], [0.06, 2.18, 6.59], [2.04, 12.87, 12.27], [4.31, 6.28, 2.64], [7.44, 9.59, 10.16], [6.11, 7.3, 7.71], [0.53, 5.12, 9.6], [13.59, 5.42, 7.48], [14.01, 3.71, 2.25], [0.36, 8.87, 9.84], [11.45, 11.06, 1.16], [7.75, 1.61, 6.4], [4.67, 14.17, 0.66], [8.91, 4.26, 3.75], [6.82, 4.99, 7.86], [12.66, 8.07, 3.07], [5.85, 13.32, 10.98], [7.64, 12.38, 12.48], [14.13, 12.59, 8.87], [13.47, 1.27, 10.69], [2.46, 11.54, 2.0], [3.8, 14.1, 4.62], [7.07, 0.65, 0.6], [10.96, 10.93, 11.03], [3.08, 0.59, 2.35], [6.5, 11.66, 9.27], [7.22, 4.76, 11.7], [11.22, 5.63, 14.26], [8.19, 12.52, 7.78], [12.34, 7.83, 0.56], [9.29, 8.8, 8.68], [10.98, 6.8, 8.8], [6.26, 0.09, 5.07], [7.37, 5.56, 2.2], [6.64, 1.46, 10.2], [0.76, 12.74, 5.29], [2.96, 10.96, 9.49], [2.06, 3.16, 13.57], [2.92, 7.25, 12.41], [9.35, 14.06, 3.32], [12.38, 3.94, 12.78], [1.71, 9.23, 1.47], [10.19, 13.08, 0.37]], "Se": [[10.44, 9.2, 0.1], [2.08, 6.88, 9.48], [8.51, 0.56, 8.51], [10.55, 0.9, 1.31], [12.69, 7.57, 7.1], [13.44, 11.49, 14.22], [5.01, 1.61, 8.37], [4.51, 11.8, 0.83], [7.78, 10.03, 12.48], [11.39, 4.43, 2.03], [4.2, 11.6, 11.65], [13.34, 11.54, 10.84], [2.24, 0.3, 6.34], [9.67, 6.39, 4.7], [7.82, 12.46, 0.67], [1.01, 6.03, 13.52], [7.23, 1.17, 3.05], [5.47, 4.64, 1.11], [7.7, 6.92, 12.53], [12.06, 3.57, 7.3], [1.17, 13.54, 1.84], [0.48, 11.08, 7.21], [6.43, 7.44, 3.25], [1.97, 13.39, 9.75], [11.49, 2.77, 10.93], [1.49, 9.37, 12.14], [4.17, 7.22, 6.33], [10.01, 0.94, 5.46], [4.68, 11.42, 7.81], [7.8, 8.69, 6.77]], "Te": [[4.73, 3.5, 4.93], [8.61, 4.28, 9.53], [7.46, 12.1, 5.3], [1.39, 2.7, 9.62], [0.95, 8.07, 3.63], [10.48, 11.22, 8.22], [3.92, 8.23, 0.58], [8.47, 3.34, 13.45], [11.74, 10.52, 3.67], [5.37, 8.06, 10.09], [1.13, 4.83, 5.65], [3.55, 0.81, 12.75], [4.65, 4.31, 11.34], [13.4, 1.63, 3.94], [12.59, 0.25, 8.23], [2.56, 3.07, 2.02], [3.18, 11.49, 4.56], [12.34, 7.72, 11.11], [13.81, 2.21, 14.19], [10.1, 13.44, 12.01]]}}, "density": {"method": "The volume that VASP's r²SCAN+rVV10 gave after the learned potential's quench.", "known_error": "It was about 4% under the measured density in 32 chalcogenide glasses and films.", "g_per_cm3": 4.87}, "thermal_conductivity": {"method": "Calculated by the harmonic theory of Allen and Feldman, in r²SCAN+rVV10 without spin, by our plane-wave PAW DFT code. That relaxed the cell's atoms again at its volume, to 0.003 eV/Å, and found its force constants by perturbation theory, at 300 eV and Γ. They were interpolated to 4×4×4 wavevectors, with the long-ranged forces of the Born charges. A mode's diffusivity sums its couplings to the others by the heat flux, and we gave that sum's delta function a Gaussian's standard deviation of 0.4 meV, which is four spacings of the lower half of the modes. The modes have Bose–Einstein statistics, and the structure is frozen at every temperature. Anharmonicity, the long free paths of sound waves, any electrons' heat and a film's interfaces are left out.", "known_error": "It usually reads low, and it failed its check on changes. For about 35 chalcogenide glasses and films at room temperature, it gave a median of about 0.75 of the measured value, and 0.6 to 1.15 for eight in ten. Most bulk selenides read about 0.7, as did Ge₂Sb₂Te₅, the best-measured film, while one laboratory's films and two Te-rich glasses mostly read high. It followed the changes among bulk Ge–Ga–Se glasses, but among like tellurides it did worse than assuming none. Other temperatures are unchecked, and many such glasses soften or crystallise below 600 K.", "at_300_k_w_per_m_k": 0.166, "along_x_y_and_z_at_300_k_w_per_m_k": [0.173, 0.154, 0.172], "by_temperature_w_per_m_k": {"100 K": 0.15, "150 K": 0.159, "200 K": 0.163, "250 K": 0.165, "300 K": 0.166, "400 K": 0.167, "500 K": 0.168, "600 K": 0.168}}, "dielectric_response": {"method": "Perturbation theory in r²SCAN+rVV10 by our DFT code, on one shifted k-point, with the ions' part from the harmonic modes at Γ. One soft mode can dominate that part in a cell.", "known_error": "These weren't checked against measurements, and defect levels in a quenched cell's gap can inflate them. In 99 chalcogenide cells the electronic constant was a median 6% above that of a method in VASP, and the static one 9%. In this cell, the program warned that the k-points may be too few for this response.", "electronic_dielectric_constant": 12.6, "static_dielectric_constant": 21.8, "mean_born_charges_e": {"Ge": 1.79, "Se": -1.96, "Te": -1.54}}, "run_times": ["r²SCAN+rVV10 relaxation, perturbation theory with a field and Allen–Feldman sums in our DFT code (100 atoms): 939 s on 16 vCPUs (AMD EPYC)."]}